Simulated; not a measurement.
{"formula": "KLiAgCl3", "space_group": "P2_1/m", "property": "orbital make-up of the electronic states", "method": {"name": "r²SCAN+rVV10, with Löwdin's projections of the states", "program": "our DFT code", "known_error": "In our tests on 61 crystals, our DFT code and VASP agreed within 0.05 eV on a centre and 1 point on a share nine times in ten, but another choice of orbitals often changes a share by 10 to 60% of itself, and typically moves a centre by 0.1 eV, or by 0.3 for an early metal's d and 0.7 for a metal's p."}, "notes": ["Our DFT code projects the states on free atoms' orbitals, made orthogonal by Löwdin's method, and our own script averages over energy, so counts and shares are approximate.", "A shell's centre is the mean energy of the middle 80% of its filled states, over all its element's atoms, and its marks are the means around their 10% and 90% points. Its count includes its share of the bonds, so a formally empty shell has one too.", "Energies are from the valence-band top, and states are counted down to −12 eV, or −17 for K 3p and Cl 3p. A shell may have gaps between its marks, so its centre is a mean and needn't be a level. Weight in a distant band can pull a mark far out, and the centre too.", "The shares of the highest filled and the lowest empty state are means over any states that are degenerate with them. Those within 0.3 eV can differ, since a flatter band nearby can outweigh that state.", "The remaining notes are on the crystal's structure and ground state.", "r²SCAN+rVV10 puts Cu's and Ag's filled d levels too high, so such a compound's gap is typically 1 to 2 eV too narrow, and can close."], "caution": "Some of these results are doubtful; see the notes after them.", "values": {"filled_shells": {"K 3p": {"electrons_per_atom": 6.0, "centre_eV": -12.11, "lower_mark_eV": -12.2, "upper_mark_eV": -12.1}, "Ag 4d": {"electrons_per_atom": 9.9, "centre_eV": -1.77, "lower_mark_eV": -3.3, "upper_mark_eV": -0.3}, "Cl 3p": {"electrons_per_atom": 5.7, "centre_eV": -2.17, "lower_mark_eV": -3.4, "upper_mark_eV": -0.6}}, "shares_within_0.3_eV_of_the_valence_band_top_percent": {"Cl 3p": 52, "Ag 4d": 47, "the rest": 2}, "shares_within_0.3_eV_of_the_conduction_band_bottom_percent": {"Cl 3p": 17, "Ag 4d": 1, "the rest": 83}, "shares_of_the_highest_filled_state_percent": {"Cl 3p": 53, "Ag 4d": 46, "the rest": 1}, "shares_of_the_lowest_empty_state_percent": {"Cl 3p": 13, "Ag 4d": 1, "the rest": 86}}, "structure": {"cell": {"a": 7.946, "b": 4.016, "c": 9.198, "beta": 108.89}, "sites": [["K", "2e", 0.2025, 0.25, 0.2426], ["Li", "2e", 0.1461, 0.25, 0.6263], ["Ag", "2e", 0.6335, 0.25, 0.0924], ["Cl", "2e", 0.122, 0.25, 0.8793], ["Cl", "2e", 0.5148, 0.25, 0.7863], ["Cl", "2e", 0.8149, 0.25, 0.4944]], "relaxed_in": "r²SCAN+rVV10", "starting_structure": "a calculated one from the Alexandria database"}, "ground_state": {"method": "r²SCAN+rVV10", "program": "our DFT code", "energy_above_hull_meV_per_atom": 29, "magnetic_order": "none"}, "notes_on_the_results": {"notes": ["The highest energy at which K 3p holds most of the states is −12.01 eV, and the next band begins 8.00 eV above that.", "The rest of the states lies in shells that aren't named, such as most elements' outer s, or in no orbital, as between the atoms. At the conduction-band bottom it is so large that the named shells are a poor description. Most metals' empty p shells aren't projected on, so their neighbours' counts and shares take in part of that weight."]}, "run_times": {"this_property": ["Our DFT code, r²SCAN+rVV10 single point with density of states (12 atoms, 72 k-points, 784-point k-mesh for the density of states): 31 s on 16 vCPUs (Intel Xeon)."]}}